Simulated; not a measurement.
{"material": "amorphous Hf₇₆Zr₁₁Si₇Ti₆ oxide", "family": "amorphous high-κ oxides", "design": {"base": "Hf", "second": "Si", "second_percent": 7, "third": "Zr", "third_percent": 11, "fourth": "Ti", "fourth_percent": 6, "nitrogen": 0}, "nominal_atomic_percent": {"Hf": 25.33, "O": 66.67, "Si": 2.33, "Ti": 2.0, "Zr": 3.67}, "method": "One cell of this glass, which learned potentials quenched from the melt and DFT then relaxed. One cell's values scatter about the glass's. Springs kept the hot anions from pairing. So fast a quench leaves more disorder than a real glass has, and the composition may really crystallise or unmix. VASP then calculated the cells in r²SCAN+rVV10 at one k-point, without spin. A cell counts as relaxed if no force is over 0.15 eV/Å. A learned potential proposes how the ions follow a strain or a field, and directions in which it slides are pinned. That can leave one cell's modulus a fifth too high. The moduli are Voigt's averages, an upper bound. Neighbours are counted within 1.32 times the cation's usual distance to its three nearest anions, and their means are over the cations. The mean bond length averages each kind of bond's median. The formation energy is from the elements' crystals and molecules, whose runs had their own cutoff and k-meshes, with no correction. The electrons' responses are plain r²SCAN's. The spectrum is of independent electrons on a finer mesh, with the empty bands raised by HSE06's shift. Tauc's line is fitted where α is 30,000 to 200,000 per cm, and no gap is given where it ends well below the cells' lowest transitions. The index is at 633 nm, from ε∞ in a finite field, with that spectrum's dispersion.", "check_against_measurements": {"summary": "Against measurements on dense films and bulk glasses of oxides and oxynitrides, this method's mean error, and its root-mean-square error in a change, were: density 1% low and 5% (45 cases); Young's modulus 18% low and 21% (29 cases); index 1% high and 3% (34 cases); dielectric constant κ 3% low and 37% (76 cases); Tauc gap 13% low and 23% (31 cases, and 1 with no value). Over amorphous materials of all sorts, they were 1% high and 2% for 50 bond lengths, and 1% high and 13% for 53 coordination numbers. No formation energy or thermal conductivity was compared.", "properties": {"density": {"bar": "met", "least_change_taken_as_resolved": "12%"}, "Young's modulus": {"bar": "missed, with an error in a change of 21% (23% among films), against a bar of 11% and 64% for predicting no change", "least_change_taken_as_resolved": "26%"}, "refractive index": {"bar": "missed, with an error in a change of 4.1% among films, against a bar of 3.5% and 19% for predicting no change", "least_change_taken_as_resolved": "7%"}, "dielectric constant κ": {"bar": "missed, with an error in a change of 37% (45% among films), against a bar of 15% and 90% for predicting no change", "least_change_taken_as_resolved": "57%"}, "Tauc gap": {"bar": "missed, with an error in a change of 23%, against a bar of 9% and 39% for predicting no change", "least_change_taken_as_resolved": "26%"}, "mean bond length": {"bar": "missed, with an error in a change of 2.7% among films, against a bar of 2% and 22% for predicting no change", "least_change_taken_as_resolved": "4%"}, "mean coordination number": {"bar": "missed, with an error in a change of 13% (15% among films), against a bar of 10% and 69% for predicting no change", "least_change_taken_as_resolved": "17%"}}}, "atoms_in_the_cell": {"Hf": 26, "O": 68, "Si": 2, "Ti": 2, "Zr": 4}, "density_g_per_cm3": 8.078, "youngs_modulus_gpa": 140.9, "mean_coordination": 6.088, "mean_bond_length_angstrom": 2.072, "formation_energy_ev_per_atom": -3.644, "static_dielectric_constant": 17.312, "refractive_index": 2.064, "tauc_gap_ev": 4.757, "bulk_modulus_gpa": 133.852, "shear_modulus_gpa": 53.187, "electronic_dielectric_constant": 4.135, "hse06_gap_between_levels_at_gamma_ev": 4.7, "failures": [], "structure_from_the_learned_potential": {"cubic_cell_side_angstrom": 10.888, "positions_angstrom": {"Hf": [[7.556, 5.699, 6.648], [8.883, 4.349, 1.443], [7.313, 0.609, 8.771], [8.279, 6.557, 3.549], [2.916, 1.202, 1.092], [1.386, 8.968, 7.546], [8.263, 9.778, 4.19], [3.008, 2.466, 4.546], [6.045, 8.002, 8.91], [5.246, 0.146, 3.931], [0.757, 5.986, 8.831], [0.866, 9.702, 0.416], [0.069, 1.057, 5.619], [3.888, 5.877, 7.523], [1.952, 9.962, 3.885], [9.368, 8.216, 9.227], [5.132, 7.837, 5.108], [5.393, 3.148, 6.736], [4.869, 2.937, 10.062], [0.109, 6.77, 1.407], [6.679, 1.43, 1.369], [3.415, 6.989, 10.65], [1.945, 4.217, 1.446], [7.897, 9.375, 1.085], [10.216, 1.439, 2.104], [7.858, 2.097, 5.255]], "O": [[9.789, 3.259, 3.147], [6.092, 10.47, 2.163], [4.787, 6.314, 3.609], [10.888, 4.696, 1.173], [10.394, 6.725, 10.206], [2.342, 0.077, 10.361], [9.1, 2.017, 8.834], [9.366, 8.209, 4.761], [3.13, 3.07, 0.198], [7.703, 4.166, 7.949], [8.914, 10.256, 8.712], [1.747, 7.954, 0.512], [8.73, 4.324, 10.371], [5.813, 3.342, 1.125], [10.604, 0.597, 0.243], [4.599, 5.878, 0.957], [8.846, 10.693, 2.438], [0.322, 10.818, 7.213], [7.59, 8.326, 2.783], [6.949, 6.967, 5.069], [4.83, 6.4, 9.269], [6.913, 2.49, 9.78], [6.396, 9.698, 4.967], [1.984, 5.48, 10.54], [1.982, 10.434, 1.937], [4.447, 8.753, 10.205], [0.745, 8.345, 3.074], [1.229, 2.243, 1.689], [4.555, 3.991, 8.43], [2.002, 6.043, 2.374], [4.821, 1.516, 8.547], [9.893, 8.828, 0.658], [8.937, 6.411, 1.52], [3.699, 4.034, 5.643], [2.389, 7.268, 8.515], [7.233, 4.982, 2.707], [4.8, 1.044, 0.218], [3.405, 6.851, 5.714], [5.187, 7.854, 7.105], [1.568, 3.838, 3.725], [8.512, 2.283, 1.283], [4.741, 1.676, 5.358], [10.355, 6.125, 3.393], [6.864, 3.754, 5.439], [5.607, 5.334, 6.713], [3.044, 9.961, 7.747], [6.892, 1.459, 3.581], [1.209, 8.868, 5.51], [10.713, 7.503, 7.74], [9.721, 2.702, 5.696], [2.196, 4.675, 7.868], [3.815, 3.97, 2.895], [1.219, 2.918, 6.075], [7.556, 8.25, 10.334], [0.384, 9.476, 9.325], [6.028, 10.004, 8.548], [7.413, 0.138, 10.854], [7.876, 7.221, 8.036], [9.016, 5.435, 5.288], [6.962, 1.59, 6.96], [1.049, 2.228, 8.619], [1.052, 5.967, 5.282], [3.898, 9.404, 4.171], [10.681, 4.457, 7.872], [8.994, 0.269, 5.43], [2.109, 0.713, 5.117], [3.731, 1.215, 2.98], [0.133, 0.421, 3.705]], "Si": [[8.217, 3.366, 9.223], [1.09, 3.493, 7.626]], "Ti": [[5.331, 4.906, 2.253], [0.181, 7.506, 4.615]], "Zr": [[2.935, 5.551, 4.192], [4.096, 10.612, 9.228], [10.657, 0.72, 9.072], [10.676, 4.324, 4.749]]}}, "structure_relaxed_by_dft": {"cubic_cell_side_angstrom": 10.869, "positions_angstrom": {"Hf": [[7.542, 5.704, 6.629], [8.846, 4.343, 1.436], [7.308, 0.6, 8.758], [8.266, 6.549, 3.546], [2.918, 1.195, 1.088], [1.377, 8.941, 7.531], [8.244, 9.76, 4.189], [3.015, 2.469, 4.543], [6.027, 7.981, 8.898], [5.231, 0.147, 3.934], [0.744, 5.973, 8.815], [0.861, 9.678, 0.424], [0.088, 1.05, 5.613], [3.887, 5.868, 7.502], [1.944, 9.941, 3.868], [9.343, 8.2, 9.215], [5.121, 7.835, 5.092], [5.405, 3.149, 6.728], [4.859, 2.946, 10.041], [0.108, 6.754, 1.395], [6.673, 1.425, 1.365], [3.394, 6.978, 10.629], [1.927, 4.196, 1.444], [7.873, 9.352, 1.093], [10.189, 1.435, 2.105], [7.864, 2.101, 5.236]], "O": [[9.742, 3.245, 3.149], [6.08, 10.441, 2.163], [4.788, 6.305, 3.606], [10.851, 4.678, 1.177], [10.37, 6.717, 10.189], [2.31, 0.095, 10.331], [9.092, 2.016, 8.827], [9.348, 8.196, 4.752], [3.132, 3.072, 0.211], [7.656, 4.143, 7.918], [8.911, 10.234, 8.691], [1.734, 7.93, 0.515], [8.69, 4.34, 10.34], [5.812, 3.337, 1.123], [10.572, 0.584, 0.256], [4.579, 5.854, 0.957], [8.819, 10.681, 2.434], [0.339, 10.792, 7.205], [7.568, 8.316, 2.795], [6.943, 6.963, 5.066], [4.816, 6.385, 9.261], [6.894, 2.477, 9.759], [6.382, 9.678, 4.966], [1.952, 5.471, 10.531], [2.013, 10.397, 1.922], [4.417, 8.74, 10.188], [0.741, 8.329, 3.054], [1.229, 2.223, 1.69], [4.552, 4.003, 8.413], [2.009, 6.027, 2.369], [4.791, 1.534, 8.515], [9.869, 8.814, 0.665], [8.912, 6.409, 1.522], [3.692, 4.042, 5.646], [2.38, 7.251, 8.514], [7.217, 4.976, 2.71], [4.792, 1.043, 0.204], [3.393, 6.856, 5.701], [5.186, 7.833, 7.09], [1.566, 3.822, 3.716], [8.503, 2.278, 1.255], [4.747, 1.676, 5.345], [10.343, 6.113, 3.381], [6.859, 3.756, 5.413], [5.603, 5.328, 6.696], [3.048, 9.921, 7.723], [6.886, 1.454, 3.568], [1.2, 8.86, 5.49], [10.686, 7.485, 7.719], [9.72, 2.702, 5.696], [2.191, 4.673, 7.858], [3.816, 3.954, 2.903], [1.236, 2.903, 6.064], [7.537, 8.234, 10.316], [0.395, 9.447, 9.314], [6.011, 9.988, 8.548], [7.4, 0.13, 10.831], [7.86, 7.212, 8.019], [9.012, 5.435, 5.282], [6.966, 1.588, 6.944], [1.052, 2.226, 8.611], [1.05, 5.954, 5.279], [3.89, 9.387, 4.162], [10.653, 4.442, 7.842], [8.997, 0.28, 5.406], [2.111, 0.71, 5.097], [3.732, 1.216, 2.974], [0.144, 0.403, 3.689]], "Si": [[8.195, 3.36, 9.198], [1.096, 3.484, 7.608]], "Ti": [[5.32, 4.89, 2.254], [0.182, 7.487, 4.6]], "Zr": [[2.934, 5.544, 4.191], [4.081, 10.603, 9.207], [10.65, 0.711, 9.069], [10.659, 4.316, 4.741]]}}, "run_times": ["melt and quench on the learned potential PET-MAD-S 1.6 (with VASP's single points, to correct its pressure), 6 runs (99 to 102 atoms): 6,483 to 7,945 s each on 4 vCPUs (AMD EPYC).", "r²SCAN+rVV10 relaxation in VASP, 6 runs (99 to 102 atoms): 347 to 5,241 s each on 16 vCPUs (AMD EPYC, Intel Xeon).", "r²SCAN response to a field in VASP, 4 runs (99 to 102 atoms): 1,758 to 2,699 s each on 16 vCPUs (AMD EPYC).", "r²SCAN+rVV10 force constants in VASP, 4 runs (99 to 102 atoms): 718 to 1,250 s each on 16 vCPUs (AMD EPYC, Intel Xeon).", "r²SCAN+rVV10 elastic constants in VASP, 6 runs (99 to 102 atoms): 1,167 to 1,850 s each on 16 vCPUs (AMD EPYC, Intel Xeon).", "HSE06 levels in VASP, 4 runs (99 to 102 atoms): 203 to 352 s each on 16 vCPUs (AMD EPYC, Intel Xeon).", "r²SCAN optical spectrum in VASP, 4 runs (99 to 102 atoms): 822 to 1,196 s each on 16 vCPUs (AMD EPYC, Intel Xeon)."]}